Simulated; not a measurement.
{"formula": "BaCu(SeO3)2", "space_group": "C2/c", "property": "band gap and magnetic moments under pressure", "method": {"name": "r²SCAN, from cells of slightly less and more volume with the shape and atoms relaxed, at 0 K", "program": "dft", "known_error": "In our tests of r²SCAN on nine mostly stiff crystals without moments, the gap's dE/d ln V was on average 1.0 eV from the measured one and its dE/dP 7 meV per GPa, though a soft crystal's error per GPa can be many times that, and those tests say nothing of a magnet's slopes."}, "notes": ["The remaining notes are on the crystal's structure and ground state.", "r²SCAN can choose the wrong magnetic order, or give one to a crystal that really has none."], "caution": "Some of these results are doubtful; see the notes after them.", "values": {"gap_slope_with_pressure_meV_per_GPa": 3.4, "gap_slope_with_log_volume_eV": -0.12, "least_direct_gap_slope_with_log_volume_eV": -0.01, "log_moment_slope_with_log_volume": -0.03, "hydrostatic_bulk_modulus_GPa": 35.9}, "structure": {"cell": {"a": 8.15, "b": 5.156, "c": 15.831, "beta": 90.69}, "sites": [["Ba", "4e", 0, 0.0232, 0.25], ["Cu", "4a", 0, 0, 0], ["Se", "8f", 0.1397, 0.4941, 0.4099], ["O", "8f", 0.0253, 0.2875, 0.0794], ["O", "8f", 0.0414, 0.2118, 0.9034], ["O", "8f", 0.1827, 0.4538, 0.3073]], "relaxed_in": "r²SCAN", "starting_structure": "a measured one from the Crystallography Open Database"}, "ground_state": {"method": "r²SCAN", "program": "dft", "energy_above_hull_meV_per_atom": 0, "band_gap_eV": 1.82, "magnetic_order": "antiferromagnetic"}, "notes_on_the_results": {"notes": ["With 2% less and more volume (steps of 0.02 in ln V), and the shape and atoms relaxed, in the same magnetic order, the pressure changes by +0.75 and −0.68 GPa, which is a bulk modulus of 35.9 GPa. Each 1% of volume changes a by 0.68%, b by 0.22% and c by 0.09%, and the angles too.", "The r²SCAN gap changes by +2 meV when squeezed and by −3 meV when stretched, so dE/d ln V is −0.12 eV and dE/dP is 3.4 meV per GPa.", "The least direct gap changes by 0 meV when squeezed and by −1 meV when stretched, so its dE/d ln V is −0.01 eV and its dE/dP is 0.2 meV per GPa.", "The integral of the spin density's size, which is 0.11 μB per atom, changes by +0.05% when squeezed and by −0.05% when stretched, so d ln m/d ln V is −0.03.", "A slope of under 1 eV in the volume is within the method's error, so even its sign is unsure.", "The remaining notes are on the crystal's structure and ground state.", "Without a U, the gap in r²SCAN of a compound with moments on an open d shell can be several times too narrow."]}, "run_times": {"this_property": ["r²SCAN relaxation in a fixed cell, 9 runs (40 atoms, 64 k-points, spin-polarised): from 93 s (5 steps) to 3.0 min (8 steps) on 16 vCPUs (AMD EPYC), summing to 19 min.", "r²SCAN single point with band energies, 3 runs (40 atoms, 64 k-points, bands at 52 k-points, spin-polarised): 75 to 98 s each on 16 vCPUs (AMD EPYC), summing to 4.4 min.", "Together these used 6.2 vCPU-hours."]}}